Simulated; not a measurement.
{"formula": "FeCoB2", "space_group": "Pmn2_1", "property": "magnetic moments under pressure", "method": {"name": "r²SCAN, from cells of slightly less and more volume with the shape and atoms relaxed, at 0 K", "program": "dft", "known_error": "In our tests of r²SCAN on three strongly magnetic metals, the net moment's fall with pressure was within 12% of the measured one in two of them, but three times too small in YFe₂, and in 29 crystals whose d ln m/d ln V was 1 or more, another meta-GGA found no magnetic order in half, and typically differed by a factor of two in the rest."}, "notes": ["The remaining notes are on the crystal's structure and ground state.", "r²SCAN puts the magnetic metals Cr, Fe and Co too low in energy beside many of their compounds, so one that has been made can seem unstable, most of all where that element is among its competing phases.", "r²SCAN can give a metal moments that are too large, or that the real one lacks, and can choose the wrong order."], "structure": {"cell": {"a": 2.967, "b": 5.339, "c": 3.953}, "sites": [["Fe", "2a", 0, 0.0652, 0], ["Co", "2a", 0, 0.5766, 0.253], ["B", "2a", 0, 0.2264, 0.4961], ["B", "2a", 0, 0.7045, 0.754]], "relaxed_in": "r²SCAN", "starting_structure": "a calculated one from the Open Quantum Materials Database"}, "values": {"log_moment_slope_with_log_volume": 2.83, "hydrostatic_bulk_modulus_GPa": 260}, "ground_state": {"method": "r²SCAN", "program": "dft", "energy_above_hull_meV_per_atom": 34, "magnetic_order": "ferrimagnetic"}, "notes_on_the_results": {"notes": ["With 2% less and more volume (steps of 0.02 in ln V), and the shape and atoms relaxed, in the same magnetic order, the pressure changes by +5.54 and −4.86 GPa, which is a bulk modulus of 260 GPa. Each 1% of volume changes a by 0.26%, b by 0.40% and c by 0.33%.", "The integral of the spin density's size, which is 0.65 μB per atom, changes by −5.38% when squeezed and by +5.92% when stretched, so d ln m/d ln V is 2.83. The net moment changes by −0.027 and +0.035 μB per formula unit."]}, "run_times": {"this_property": ["r²SCAN relaxation in a fixed cell, 8 runs (8 atoms, 1,386 k-points, spin-polarised): from 25 s (4 steps) to 35 s (5 steps) on 16 vCPUs (AMD EPYC), summing to 3.9 min."]}}